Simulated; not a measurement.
{"formula": "Te2O3F2", "space_group": "P-1", "property": "spin–orbit splittings at the band edges", "method": {"name": "r²SCAN with spin–orbit coupling", "program": "dft", "known_error": "In our tests on 11 semiconductors with no atom heavier than tellurium, r²SCAN's split-off energies were typically 5% under the measured ones (in Carrier and Wei, arXiv:cond-mat/0403409), while its gaps are usually too narrow, and its spin splittings have had only one test against measurement (Sakano et al., arXiv:1205.3005)."}, "notes": ["The bands, and so the gap, were made self-consistent with spin–orbit coupling, with no atom moved.", "The crystal has an inversion, which with time reversal keeps every level twofold, so no band's spins are split.", "Coordinates of k are in the reciprocal axes of the conventional cell.", "The remaining notes are on the crystal's structure and ground state.", "The gap in r²SCAN+rVV10 is typically 20 to 30% too narrow, by our tests."], "structure": {"cell": {"a": 5.072, "b": 6.225, "c": 6.821, "alpha": 98.32, "beta": 110.6, "gamma": 92.58}, "sites": [["Te", "2i", 0.1189, 0.4026, 0.2151], ["Te", "2i", 0.3639, 0.028, 0.7552], ["O", "2i", 0.0103, 0.8726, 0.7044], ["O", "2i", 0.14, 0.6838, 0.0665], ["O", "2i", 0.3874, 0.1504, 0.07], ["F", "2i", 0.1763, 0.4606, 0.708], ["F", "2i", 0.3897, 0.802, 0.5223]], "relaxed_in": "r²SCAN+rVV10", "starting_structure": "a calculated one from the Materials Project"}, "values": {"r²SCAN_gap_without_the_coupling_eV": 3.84, "r²SCAN_gap_with_the_coupling_eV": 3.77, "valence_top_at": "zone-boundary point k = (0.5, 0.5, −0.5)", "conduction_bottom_at": "near k = (0.18, −0.14, 0.43)", "valence_spin_splitting_meV": 0, "valence_spin_splitting_coefficient_α_eV_Å": 0, "conduction_spin_splitting_meV": 0, "conduction_spin_splitting_coefficient_α_eV_Å": 0}, "ground_state": {"method": "r²SCAN+rVV10", "program": "dft", "energy_above_hull_meV_per_atom": 0, "magnetic_order": "none"}, "notes_on_the_results": {"notes": ["Without the coupling, neither edge is a threefold level that lies clear of the other bands, so no split-off energy is given."]}, "run_times": {"this_property": ["r²SCAN single point (14 atoms, 48 k-points): 8 s on 4 vCPUs (AMD EPYC).", "r²SCAN single point (14 atoms, 210 k-points): 7 s on 16 vCPUs (AMD EPYC).", "r²SCAN single point with band energies (14 atoms, 48 k-points, bands at 179 k-points): 10 s on 16 vCPUs (AMD EPYC).", "r²SCAN single point with band energies, 2 runs (14 atoms, 48 k-points): 10 s (bands at 15 k-points) and 14 s (bands at 38 k-points) on 4 vCPUs (AMD EPYC).", "r²SCAN+SOC single point with band energies (14 atoms, 48 k-points, with a search for the band edges): 5.0 min on 16 vCPUs (AMD EPYC).", "Together these used 87 vCPU-minutes."]}}